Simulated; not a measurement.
{"formula": "Rh2VSn", "space_group": "I4/mmm", "property": "relaxed structure and ground state", "method": {"name": "PBE", "program": "dft", "in_general": "The crystal is relaxed with density functional theory in a plane-wave PAW code, using PBE, a GGA functional, with spin. DFT starts from a learned potential's guess (PET-MAD or PET-OMat) where that lies near the starting structure, and from the starting structure too where the guess goes far. A few collinear magnetic orders are tried wherever a moment survives, and the relaxation keeps the starting symmetry unless such an order lowers it. All this is at 0 K, for perfectly ordered crystals, without zero-point energy, spin–orbit coupling, a Hubbard U or long-range dispersion forces."}, "caution": "Some of these results are doubtful; see the notes after them.", "structure": {"cell": {"a": 4.081, "c": 7.394}, "sites": [["Rh", "4d", 0, 0.5, 0.25], ["V", "2a", 0, 0, 0], ["Sn", "2b", 0, 0, 0.5]], "relaxed_in": "PBE", "starting_structure": "a measured one from the Crystallography Open Database", "before_relaxation": {"space_group": "I4/mmm", "cell": {"a": 4.062, "c": 7.291}, "sites": [["Rh", "4d", 0, 0.5, 0.25], ["V", "2a", 0, 0, 0], ["Sn", "2b", 0, 0, 0.5]]}}, "values": {"volume_Å3_per_atom": 15.4, "density_g_per_cm3": 10.12, "formation_energy_eV_per_atom": -0.402, "band_gap_eV": 0.0, "magnetic_order": "ferromagnetic", "net_spin_moment_μB_per_formula_unit": 1.26, "largest_atomic_spin_moment_μB": 1.12}, "measured": ["Measured at an unlisted temperature: a = 4.062 Å and c = 7.291 Å (Suits, Solid State Communications 18, 423, 1976; COD 1522974). The relaxed volume is 2.4% larger."], "notes_on_the_results": {"notes": ["Relaxed Rh₂VSn: space group I4/mmm, 4 atoms in the primitive cell, 15.40 Å³ per atom, 10.12 g/cm³", "Neighbours: Rh has 4 V at 2.75 Å, 4 Sn at 2.75 Å and 4 Rh at 2.89 Å [cuboctahedron]. V has 8 Rh at 2.75 Å and 4 Sn at 2.89 Å [cuboctahedron]. Sn has 8 Rh at 2.75 Å and 4 V at 2.89 Å [cuboctahedron].", "Formation energy: −0.402 eV per atom, from fcc Rh (space group Fm-3m), bcc V (space group Im-3m) and grey Sn (space group Fd-3m).", "Magnetism: undecided, since the lowest states are too close to rank with confidence. One has opposed spins and no net moment, and the results here are for another, which is ferromagnetic, with a net moment of 1.26 μB per formula unit (μ₀M = 0.238 T). The moments within atomic spheres, whose radii are about 0.4 of each atom's shortest bond and so grow with it, are V 1.12 μB.", "This is the lowest state found from seven collinear starts. On the structure relaxed from parallel spins, rougher runs with fewer k-points give the states these energies in meV per V, by the share of V–V pairs that are opposed: parallel, 0; none at 4.08 Å, all at 4.69 Å and none at 7.39 Å, +2.1; half at 4.08 Å, half at 4.69 Å and all at 7.39 Å, +3.5; all at 4.08 Å, half at 4.69 Å and all at 7.39 Å, +19.2. With each relaxed and with the full k-points, the best other state lies 3.1 meV per V higher. The list leaves out further states, from +21 up.", "Band gap (PBE): none, so it is a metal. The density of states at the Fermi level, averaged over about 0.1 eV, is 0.98 per eV per atom. Its spin polarisation is 72%, in favour of the majority spin."]}, "run_times": {"this_calculation": ["PBE single point, 11 runs: from 4 s (4 atoms, 600 k-points, light settings) to 34 s (16 atoms, 180 k-points, spin-polarised, light settings) on 4 vCPUs, summing to 2.2 min.", "PBE relaxation (4 atoms, 600 k-points, spin-polarised, 5 steps): 16 s on 4 vCPUs (AMD EPYC).", "PBE relaxation, 2 runs (spin-polarised, 4 steps): 7 s (4 atoms, 3,456 k-points) and 16 s (8 atoms, 1,728 k-points) on 16 vCPUs (AMD EPYC).", "PBE single point with band energies (4 atoms, 3,456 k-points, bands at 301 k-points, spin-polarised): 17 s on 4 vCPUs (AMD EPYC).", "Together these used 17 vCPU-minutes."]}}